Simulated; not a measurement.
{"formula": "Rb3AgHg2Cl9", "space_group": "P-3m1", "property": "relaxed structure and formation energy", "method": {"name": "r²SCAN+rVV10", "program": "dft"}, "notes": ["A learned potential took the relaxation's first steps, and DFT finished it. No distortion of lower symmetry was looked for, except any that an order of spins or orbitals brings, so the crystal may be unstable against one.", "The values with spin–orbit coupling rest on a further run, with no atom moved. All the others leave it out.", "The hull is built from a list of measured and predicted phases of these elements, in the same method. Most of those were relaxed by a learned potential and then loosely by DFT, which in a few left the potential's cell as it was.", "In our tests the cohesive energies of 22 transition metals missed by 0.4 eV per atom on average, and a compound carries its elements' errors in proportion.", "The states at the Fermi level are averaged over about 0.1 eV.", "A label such as Rb1 counts that element's sites, in the structure's order.", "The formation energy is relative to bcc Rb, fcc Ag, solid Hg and Cl₂ molecules.", "Our list of phases has no other structure of this formula, so none was compared.", "By the formula's charges, there are holes on its Ag, its Hg or its anions, which r²SCAN+rVV10 may spread too far. So the real crystal may have moments or a gap, as most other salts with such holes do in our calculations."], "structure": {"cell": {"a": 7.323, "c": 8.973}, "sites": [["Rb", "1a", 0, 0, 0], ["Rb", "2d", "1/3", "2/3", 0.3365], ["Ag", "1b", 0, 0, 0.5], ["Hg", "2d", "1/3", "2/3", 0.8269], ["Cl", "3e", 0.5, 0, 0], ["Cl", "6i", 0.1648, 0.8352, 0.6647]], "relaxed_in": "r²SCAN+rVV10", "before_relaxation": {"source": "a calculated one from the Alexandria database", "space_group": "P-3m1", "cell": {"a": 7.481, "c": 9.162}, "sites": [["Rb", "1a", 0, 0, 0], ["Rb", "2d", "1/3", "2/3", 0.3362], ["Ag", "1b", 0, 0, 0.5], ["Hg", "2d", "1/3", "2/3", 0.8267], ["Cl", "3e", 0.5, 0, 0], ["Cl", "6i", 0.1649, 0.8351, 0.6646]]}}, "values": {"formation_energy_eV_per_atom": -1.4, "energy_above_hull_meV_per_atom": 38, "cohesive_energy_eV_per_atom": 2.66, "band_gap_eV": 0.0, "states_at_fermi_level_per_eV_per_atom": 0.27, "unenhanced_sommerfeld_coefficient_mJ_per_K2_per_mol_of_atoms": 0.64, "density_g_per_cm3": 4.32, "volume_Å3_per_atom": 27.78, "magnetic_order": "none", "formation_energy_with_spin_orbit_eV_per_atom": -1.398, "band_gap_with_spin_orbit_eV": 0.0, "states_at_fermi_level_with_spin_orbit_per_eV_per_atom": 0.26, "dimensions_of_bonding": 3, "is_polar": false, "nearest_neighbours_Å": {"Ag–Cl": 2.56, "Hg–Cl": 2.59, "Rb–Cl": 3.64}, "neighbours": {"Rb1": "12 Cl at 3.66 Å [RbCl₁₂ cuboctahedron]", "Rb2": "12 Cl (3 at 3.64, 6 at 3.66 and 3 at 3.69 Å) [RbCl₁₂ cuboctahedron]", "Ag": "6 Cl at 2.56 Å [AgCl₆ octahedron]", "Hg": "6 Cl (3 at 2.59 and 3 at 2.62 Å) [HgCl₆ octahedron]", "Cl1": "2 Hg at 2.62 Å (180° apart) and 4 Rb (2 at 3.66 and 2 at 3.69 Å)", "Cl2": "1 Ag at 2.56 Å, 1 Hg at 2.59 Å (Ag–Cl–Hg 179°) and 4 Rb (1 at 3.64 and 3 at 3.66 Å)"}, "lowest_mixture_of_other_formulas": [{"formula": "RbHgCl3", "space_group": "Pnma", "share_of_atoms": 0.667, "formation_energy_eV_per_atom": -1.474, "structure_is_by_analogy": true}, {"formula": "RbAgCl3", "space_group": "Pm-3m", "share_of_atoms": 0.333, "formation_energy_eV_per_atom": -1.366, "structure_is_from": "the Materials Project"}], "energy_above_that_mixture_meV_per_atom": 38}, "notes_on_the_results": {"notes": ["Through its 6 Cl, Ag shares corners with 6 Hg. Through its 6 Cl, Hg shares corners with 3 Ag and 3 Hg (Hg–Cl–Hg 180°). That count leaves out Rb.", "No lower state came from starting with parallel or opposed spins.", "Its Fermi level lies about 0.3 eV below a gap of about 0.3 eV, with 1 hole between them for every 15 atoms."], "on_the_method": {"known_error": "On compounds with a large volume per atom in our tests, it missed measured formation enthalpies by 0.06 eV per atom and volumes by 1.7% on average. Its competing phases and elements may have used any of our builds. Put on one zero, their energies agreed within 0.13 meV per atom in nine of ten, but about one magnetic run in fifty ended in another state."}}, "run_times": {"relaxation_and_ground_state": ["The learned potential PET-MAD, first guess at the structure, which DFT may not use (15 atoms): 14 s on 4 vCPUs (AMD EPYC).", "r²SCAN+rVV10 single point, 2 runs (15 atoms): 18 s (100 k-points, light settings) and 21 s (18 k-points, spin-polarised) on 4 vCPUs (Intel Xeon).", "r²SCAN+rVV10 single point, 8 runs: from 8 s (15 atoms, 100 k-points, spin-polarised, light settings) to 51 s (30 atoms, 72 k-points, spin-polarised, light settings) on 16 vCPUs, summing to 2.3 min.", "r²SCAN+rVV10 relaxation (15 atoms, 100 k-points, 5 steps): 17 s on 16 vCPUs (Intel Xeon).", "r²SCAN+rVV10 single point with band energies (15 atoms, 135 k-points, bands at 74 k-points): 12 s on 16 vCPUs (AMD EPYC).", "r²SCAN+rVV10 single point with density of states (15 atoms, 4×4×4 k-mesh, 8×8×8 k-mesh for the density of states): 13 s on 16 vCPUs (Intel Xeon).", "r²SCAN+rVV10+SOC single point with density of states (15 atoms, 4×4×4 k-mesh, 8×8×8 k-mesh for the density of states): 18 s on 16 vCPUs (AMD EPYC).", "Together these used 57 vCPU-minutes."]}}